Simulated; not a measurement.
{"formula": "Ta3IrN", "space_group": "Cmcm", "property": "plasma frequency and Fermi velocity", "method": {"name": "r²SCAN", "program": "The DFT code and BoltzTraP2 26.3.1", "known_error": "In our tests on 28 metals, its plasma frequencies missed the measured ones by 13% in the median and were mostly too high, most of all in the magnets Fe and FeSn, at 1.7 and 2.6 times the measured."}, "notes": ["BoltzTraP2 interpolated the bands from 684 irreducible k-points. The sums over the Fermi surface are at 300 K, without spin–orbit coupling. The plasma frequency is Drude's, unscreened. All electrons are taken to have one mean free path λ, which isn't calculated. Correlations that make electrons heavier are left out."], "structure": {"cell": {"a": 3.048, "b": 11.062, "c": 8.622}, "sites": [["Ta", "4c", 0, 0.0359, 0.25], ["Ta", "8f", 0, 0.3691, 0.0448], ["Ir", "4c", 0, 0.7461, 0.25], ["N", "4a", 0, 0, 0]], "relaxed_in": "r²SCAN", "starting_structure": "a calculated one from the Alexandria database"}, "values": {"plasma_frequency_eV": 3.77, "rms_fermi_velocity_1e5_m_per_s": 3.66, "resistivity_times_mean_free_path_1e-16_ohm_m2": 13.6, "lowest_plasma_frequency_eV": 3.3, "highest_plasma_frequency_eV": 4.05, "resistivity_times_mean_free_path_along_best_axis_1e-16_ohm_m2": 11.8, "resistivity_times_mean_free_path_along_worst_axis_1e-16_ohm_m2": 17.5}, "ground_state": {"method": "r²SCAN", "program": "dft", "energy_above_hull_meV_per_atom": 57, "magnetic_order": "none"}, "notes_on_the_results": {"notes": ["The plasma frequency is 4.05 eV along a, 3.93 along c and 3.30 along b, with a root mean square of 3.77. On their own k-mesh, these sums have 0.59 states per eV and atom at the Fermi level.", "The resistivity times λ is 11.8 × 10⁻¹⁶ Ω m² along c, 12.6 along a and 17.5 along b, with a harmonic mean of 13.6."]}, "run_times": {"this_property": ["r²SCAN single point with band energies, 5 runs (10 atoms, 432 k-points): from 9 s (bands at 120 k-points) to 18 s (bands at 320 k-points) on 16 vCPUs (AMD EPYC), summing to 69 s.", "BoltzTraP2, band interpolation and Boltzmann transport, 3 runs (10 atoms, 6 bands): from 3 s (120 irreducible k-points) to 6 s (684 irreducible k-points) on 4 vCPUs (AMD EPYC), summing to 13 s.", "Together these used 19 vCPU-minutes."]}}